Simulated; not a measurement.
{"formula": "LaY3Au4", "space_group": "R-3m", "property": "plasma frequency and Fermi velocity", "method": {"name": "r²SCAN", "program": "The DFT code and BoltzTraP2 26.3.1", "known_error": "In our tests on 28 metals, its plasma frequencies missed the measured ones by 13% in the median and were mostly too high, most of all in the magnets Fe and FeSn, at 1.7 and 2.6 times the measured."}, "notes": ["BoltzTraP2 interpolated the bands from 2128 irreducible k-points. The sums over the Fermi surface are at 300 K, without spin–orbit coupling. The plasma frequency is Drude's, unscreened. All electrons are taken to have one mean free path λ, which isn't calculated. Correlations that make electrons heavier are left out."], "structure": {"cell": {"a": 5.087, "c": 25.834}, "sites": [["La", "3a", 0, 0, 0], ["Y", "3b", 0, 0, 0.5], ["Y", "6c", 0, 0, 0.2475], ["Au", "6c", 0, 0, 0.1275], ["Au", "6c", 0, 0, 0.3846]], "relaxed_in": "r²SCAN", "starting_structure": "a calculated one from the Alexandria database"}, "values": {"plasma_frequency_eV": 4.04, "rms_fermi_velocity_1e5_m_per_s": 5.33, "resistivity_times_mean_free_path_1e-16_ohm_m2": 16.9, "lowest_plasma_frequency_eV": 4.0, "highest_plasma_frequency_eV": 4.13, "resistivity_times_mean_free_path_along_best_axis_1e-16_ohm_m2": 16.3, "resistivity_times_mean_free_path_along_worst_axis_1e-16_ohm_m2": 17.2}, "ground_state": {"method": "r²SCAN", "program": "dft", "energy_above_hull_meV_per_atom": 59, "magnetic_order": "none"}, "notes_on_the_results": {"notes": ["The plasma frequency is 4.00 eV in the ab plane and 4.13 along c, with a root mean square of 4.04. On their own k-mesh, these sums have 0.53 states per eV and atom at the Fermi level.", "The resistivity times λ is 17.2 × 10⁻¹⁶ Ω m² in the ab plane and 16.3 along c, with a harmonic mean of 16.9."]}, "run_times": {"this_property": ["r²SCAN single point with band energies (8 atoms, 256 k-points, bands at 50 k-points): 17 s on 4 vCPUs (AMD EPYC).", "r²SCAN single point with band energies, 9 runs (8 atoms, 256 k-points): from 6 s (bands at 132 k-points) to 26 s (bands at 1,064 k-points) on 16 vCPUs (AMD EPYC), summing to 2.3 min.", "BoltzTraP2, band interpolation and Boltzmann transport, 5 runs (8 atoms, 6 bands): from 5 s (50 irreducible k-points) to 26 s (2,128 irreducible k-points) on 4 vCPUs (AMD EPYC), summing to 50 s.", "Together these used 41 vCPU-minutes."]}}